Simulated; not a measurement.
{"formula": "Ge2Br3Cl", "space_group": "C2/m", "property": "relaxed structure and formation energy", "method": {"name": "r²SCAN+rVV10", "program": "dft", "known_error": "On crystals of molecules or chains in our tests, it missed measured formation enthalpies by 0.07 eV per atom and volumes by 3% on average. Its competing phases and elements may have used any of our builds. Put on one zero, their energies agreed within 0.13 meV per atom in nine of ten, but about one magnetic run in fifty ended in another state."}, "notes": ["The hull is built from a list of measured and predicted phases of these elements, in the same method. Most of those were relaxed by a learned potential and then loosely by DFT, which in a few left the potential's cell as it was.", "A label such as Ge1 counts that element's sites, in the structure's order.", "Our list of phases has no other structure of this formula, so none was compared.", "The gap of a halide in r²SCAN+rVV10 is typically 25 to 35% too narrow, by our tests."], "structure": {"cell": {"a": 17.485, "b": 3.942, "c": 12.639, "beta": 125.81}, "sites": [["Ge", "4i", 0.1114, 0, 0.3675], ["Ge", "4i", 0.3787, 0, 0.1041], ["Br", "4i", 0.0515, 0, 0.6811], ["Br", "4i", 0.1748, 0, 0.0725], ["Br", "4i", 0.3317, 0, 0.4565], ["Cl", "4i", 0.4651, 0, 0.8366]], "relaxed_in": "r²SCAN+rVV10", "before_relaxation": {"source": "a calculated one from the Alexandria database", "space_group": "C2/m", "cell": {"a": 18.7, "b": 4.025, "c": 14.093, "beta": 129.8}, "sites": [["Ge", "4i", 0.1144, 0, 0.3743], ["Ge", "4i", 0.3813, 0, 0.1202], ["Br", "4i", 0.0476, 0, 0.6806], ["Br", "4i", 0.1763, 0, 0.047], ["Br", "4i", 0.3226, 0, 0.4574], ["Cl", "4i", 0.4622, 0, 0.8147]]}}, "values": {"formation_energy_eV_per_atom": -0.637, "energy_above_hull_meV_per_atom": 26, "cohesive_energy_eV_per_atom": 2.95, "band_gap_eV": 2.41, "gap_is_direct": false, "least_direct_gap_eV": 2.43, "density_g_per_cm3": 3.95, "volume_Å3_per_atom": 29.44, "magnetic_order": "none", "dimensions_of_bonding": 1, "is_polar": false, "nearest_neighbours_Å": {"Ge–Cl": 2.37, "Ge–Br": 2.54}, "neighbours": {"Ge1": "3 Br (1 at 2.54 and 2 at 2.69 Å) and 2 Cl at 2.88 Å", "Ge2": "1 Cl at 2.37 Å and 4 Br (2 at 2.70 and 2 at 2.98 Å) [1 more Br at 3.35 Å]", "Br1": "3 Ge (1 at 2.54 and 2 at 2.98 Å)", "Br2": "2 Ge at 2.70 Å (94° apart)", "Br3": "2 Ge at 2.69 Å (94° apart)", "Cl": "3 Ge (1 at 2.37 and 2 at 2.88 Å)"}, "shortest_distances_of_other_pairs_Å": {"Ge–Ge": 3.94}, "lowest_mixture_of_other_formulas": [{"formula": "GeBr2", "space_group": "P2_1/c", "share_of_atoms": 0.75, "formation_energy_eV_per_atom": -0.563, "structure_is_from": "the Materials Project"}, {"formula": "GeCl4", "space_group": "P2_1/c", "share_of_atoms": 0.208, "formation_energy_eV_per_atom": -1.155, "structure_is_from": "the Materials Project"}, {"formula": "Ge", "share_of_atoms": 0.042}], "energy_above_that_mixture_meV_per_atom": 26}, "notes_on_the_results": {"notes": ["DFT reaches this structure both by itself and after a learned potential has taken the relaxation's first steps. No distortion of lower symmetry was looked for, except any that an order of spins or orbitals brings, so the crystal may be unstable against one.", "Through its 3 Br and 2 Cl, Ge1 shares edges with 4 Ge. Through its 4 Br and 1 Cl, Ge2 shares edges with 4 Ge.", "The strongest bonds, judged by their lengths, form chains, and the shortest contact between those is Ge–Br at 3.32 Å.", "The formation energy is relative to diamond Ge, solid Br₂ and Cl₂ molecules.", "No moments survive from a start with parallel spins.", "The band gap is indirect, from a point near k = (1, 0.11, 0) to the zone-boundary point k = (1, 0, 0). At their nearest, the two edges' k-points lie 0.18 Å⁻¹ apart. The least direct gap lies at the zone-boundary point k = (1, 0, 0). Here k is in the reciprocal axes of the conventional cell."]}, "run_times": {"relaxation_and_ground_state": ["The learned potential PET-MAD, first guess at the structure, which DFT may not use (12 atoms): 11 s on 4 vCPUs (AMD EPYC).", "r²SCAN+rVV10 single point, 2 runs (12 atoms, spin-polarised): 31 s (36 k-points) and 31 s (24 k-points) on 4 vCPUs (Intel Xeon).", "r²SCAN+rVV10 relaxation, 4 runs (12 atoms): from 9 s (120 k-points, 2 steps) to 24 s (36 k-points, 11 steps) on 16 vCPUs (Intel Xeon), summing to 58 s.", "r²SCAN+rVV10 single point with band energies, 2 runs (12 atoms, 36 k-points): 10 s (bands at 31 k-points) and 15 s (bands at 82 k-points) on 16 vCPUs (Intel Xeon).", "r²SCAN+rVV10 single point with band energies (12 atoms, 36 k-points, bands at 15 k-points): 20 s on 4 vCPUs (Intel Xeon).", "Together these used 28 vCPU-minutes."]}}